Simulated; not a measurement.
{"formula": "La2(SO4)3", "space_group": "C2/c", "property": "large polarons", "method": {"name": "r²SCAN, by Fröhlich's model and Feynman's solution of it, from the band masses, the Born charges and the vibrations at Γ", "program": "dft", "known_error": "In our tests on six simple semiconductors and halides, the electrons' coupling lay within 20% of the value that follows from measurements in five (listed by Devreese, arXiv:cond-mat/0004497) and was half of it in CuCl (whose measured phonon we took from memory), and holes, edges of d or f bands and compounds of Pb, Bi or Po weren't tested."}, "notes": ["Masses are in electron masses, at the polar phonons' energy from each band edge, and α is the Fröhlich coupling. The model leaves out short-range forces, which can trap a carrier whatever its α.", "Here k is in the reciprocal vectors of the cell that is given.", "The remaining notes are on the crystal's structure and ground state.", "The gap in r²SCAN is typically 20 to 30% too narrow, by our tests."], "caution": "Some of these results are doubtful; see the notes after them.", "structure": {"cell": {"a": 21.869, "b": 6.804, "c": 7.08, "beta": 107.32}, "sites": [["La", "8f", 0.1316, 0.1497, 0.1309], ["S", "4e", 0, 0.1637, 0.25], ["S", "8f", 0.1837, 0.3131, 0.6792], ["O", "8f", 0.0218, 0.2818, 0.1092], ["O", "8f", 0.0554, 0.0353, 0.3526], ["O", "8f", 0.1482, 0.4978, 0.6266], ["O", "8f", 0.1532, 0.1897, 0.8024], ["O", "8f", 0.1776, 0.193, 0.4997], ["O", "8f", 0.2494, 0.1505, 0.2117]], "relaxed_in": "r²SCAN", "starting_structure": "a guess, made by putting other elements into another crystal's structure, and relaxing or resizing it with learned potentials"}, "values": {"electron_frohlich_coupling": null, "electron_polaron_binding_meV": null, "electron_polaron_mass_m_e": null, "hole_frohlich_coupling": null, "hole_polaron_binding_meV": null, "hole_polaron_mass_m_e": null, "mean_longitudinal_polar_phonon_meV": 52}, "ground_state": {"method": "r²SCAN", "program": "dft", "energy_above_hull_meV_per_atom": 0, "magnetic_order": "none"}, "notes_on_the_results": {"notes": ["ε∞ is 2.74 and ε₀ is 8.63, and 1/ε∞ − 1/ε₀, as a mean over directions, is 0.248. The longitudinal polar modes that screen most lie between 28 and 154 meV. One mean stands for them only roughly.", "Electrons, at the zone-boundary point k = (1, 0, 0): their bands are flat in some direction, so they have no mass, and the model doesn't apply.", "Holes, at a point near k = (0.04, 0.48, −0.04): the conductivity mass is 0.81, and α uses ⟨√m⟩² = 13. Summed over the polar modes, α is 15.37, and with a mean phonon of 52 meV the length √(ħ/2mω) is 2.4 Å. The polaron is bound by 1470 meV, and its mass is 65. With the band's anisotropy, the coupling is taken to add to the polaron's mass as α = 9.39 would in a round band. By direction and band, the masses run from about 4.4 to 33 or more, so one mass stands for them only roughly. The polaron's binding and mass are unsure, since so strongly coupled a carrier may well trap itself and hop, which a large polaron's model doesn't describe. None of these numbers for the holes counts as a value, since in some directions their band turns back short of the energy at which its mass is fitted, which can make the conductivity mass several times too light.", "The remaining notes are on the crystal's structure and ground state.", "Learned potentials relaxed some other structures of this formula and put them higher, and DFT didn't calculate them, so one may still be lower."]}, "run_times": {"this_property": ["r²SCAN DFPT Γ-point phonons, permittivity and Born charges with their ground state (34 atoms, 20 k-points, further k-points of its own for the field's response): 1.8 min on 16 vCPUs (Intel Xeon).", "r²SCAN single point with band energies, 4 runs (34 atoms, 20 k-points): from 17 s (bands at 105 k-points) to 97 s (bands at 393 k-points) on 16 vCPUs, summing to 2.5 min.", "r²SCAN single point with band energies (34 atoms, 20 k-points, bands at 1 k-point): 42 s on 4 vCPUs (Intel Xeon).", "Together these used 71 vCPU-minutes."]}}